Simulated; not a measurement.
{"material": "amorphous SiO₂/largely crystalline HfO₂ with an oxide layer of 50% Ga and 50% Sc", "family": "dipole layers between amorphous silica and largely crystalline hafnia", "design": {"dopant": "Ga", "codopant": "Sc", "share": 50}, "added_cations_1e14_per_cm2": {"Ga": 3.63, "Sc": 3.63}, "method": "Learned potentials made this structure. NEP89 quenched the two films, and PET-MAD relaxed them, and then, with every mass set to 25 u, melted the middle of the stack at 5000 K, held it at 3200 K for 4.5 ps, cooled it to 1400 K in 9 ps and then to 100 K, and relaxed it. r²SCAN at 500 eV (PAW, Γ point, dipole correction) then relaxed it for up to 12 steps, towards 0.12 eV/Å. Atoms tagged 0 stayed where the potentials put them, and those tagged 2 moved as one body. The undoped stacks' and crystalline oxides' values were calculated beforehand in the DFT code, with the same PAW files. A threshold shift is the vacuum step of a blank, which is the same stack with a layer of HfO₂, less this stack's.", "check_against_measurements": "This method missed its check: for six elements, differences between mean shifts were 0.32 V off, where 0.25 was allowed and predicting no change gives 0.44. That supports a large change's direction, and not its size. The other quantities are unchecked. No measured shift was compared for Ga. Measured with Sc alone, in other stacks: −0.05 V for a whole film of its oxide, with fixed charge taken out (Adachi et al., ECS Transactions 11(4), 157, 2007).", "limits": "There is no silicon channel, gate metal or fixed charge, and the layer was put at the interface by hand. The potentials have no explicit long-range electrostatics. PET-MAD's energies favour large dipoles more than r²SCAN's do, so it probably exaggerates differences between layers. The slab's free faces can set its gap. The melt's height is fixed by an assumed volume for each oxide, which the added thickness mostly repeats.", "note": "This is one small glass. Its step scatters from glass to glass by 0.6 to 1.2 V, depending on the layer, so only the mean of many is a prediction. A state's shares are as the DFT code divides it among the atoms, and another division would give other shares.", "zero_of_the_shifts": "The blank only adds HfO₂ to HfO₂, which should shift nothing, yet its vacuum step lies 0.26 ± 0.05 V from that of the stack with no layer, for an unknown cause. So the zero of these shifts is unsure by about that much, and those from the blank were mostly more negative than the measured ones. This layer's mean shift is negative from the blank and positive from the stack with no layer, so the calculation doesn't show which way it moves a threshold.", "threshold_shift_of_all_cells_V": {"mean": -0.052, "standard_error": 0.061, "cells": 126, "mean_from_the_stack_with_no_layer": 0.207}, "r2SCAN": {"vacuum_step_hafnia_less_silica_eV": -0.004, "slab_gap_eV": 3.984, "highest_filled_state_shares": {"O": 0.94, "Si": 0.0, "Hf": 0.05, "Ga": 0.0, "Sc": 0.0}, "lowest_empty_state_shares": {"O": 0.2, "Si": 0.03, "Hf": 0.0, "Ga": 0.0, "Sc": 0.77}, "threshold_shift_V": -0.45, "largest_force_left_eV_per_angstrom": 0.045, "dopants": {"Ga": {"effective_coordination_number": 4.17, "oxygen_bond_angstrom": 1.872, "share_of_its_oxygens_on_Si": 0.59, "share_of_its_oxygens_on_Hf": 0.53}, "Sc": {"effective_coordination_number": 4.67, "oxygen_bond_angstrom": 2.074, "share_of_its_oxygens_on_Si": 0.53, "share_of_its_oxygens_on_Hf": 0.65}}, "Si_O_Si_bridges": 38, "oxygens_on_one_Si": 22, "O_O_bonds": 0}, "structure_from_the_learned_potentials": {"cell_angstrom": [10.5, 10.5, 29.0], "elements": "O O Si Si Si O O O Si O O Si O O Si O Si O Si Si O O O O O Si O Si O O O O Si O Si Si O O Si O O O O Si O O O O O O Si O O Si O O O O O O Si O Si O Si Si O O O Si Si O O O O O O O Hf O O Hf O Hf O Hf Hf O Hf O Hf Hf O O Hf O O O Hf O O O O O O Hf O O Hf O O Hf O O Hf O Hf O Hf O Hf Hf Hf O Hf O Hf O O O Hf O O O O O O O O O Hf O O Hf O Ga O O Ga O O Sc Sc O Sc O O O O Ga Sc Ga O O", "tags": "11100011100110011011101000011110000000100010011110101111001111101011100022111121112122111221121122212221122111211111211112212211121212112211111211111111111111111111", "positions_angstrom": [[4.902, 9.638, 11.027], [0.94, 8.21, 11.926], [9.266, 6.028, 15.113], [5.177, 0.056, 7.026], [10.236, 8.836, 7.412], [8.065, 0.122, 8.726], [4.418, 2.416, 13.833], [1.714, 0.067, 10.667], [7.638, 2.227, 11.379], [1.141, 4.42, 7.806], [4.697, 5.555, 5.846], [1.435, 3.697, 11.87], [6.832, 3.366, 12.343], [2.021, 5.082, 5.441], [1.091, 3.98, 6.24], [9.728, 4.47, 14.687], [4.56, 8.202, 11.67], [6.965, 6.523, 6.989], [8.854, 9.67, 9.815], [4.913, 5.384, 9.543], [0.988, 6.08, 9.687], [5.476, 10.496, 8.589], [8.329, 6.538, 9.458], [4.266, 1.364, 6.627], [8.49, 2.088, 6.997], [3.159, 6.142, 5.972], [2.283, 10.496, 5.656], [5.25, 0.425, 10.138], [2.155, 5.117, 12.063], [1.78, 2.71, 10.563], [5.804, 6.771, 9.525], [9.384, 10.019, 6.616], [2.674, 8.983, 6.17], [4.204, 9.258, 6.747], [2.622, 1.268, 6.64], [8.585, 3.684, 6.653], [8.774, 4.814, 7.833], [2.877, 6.382, 7.559], [2.368, 1.323, 9.862], [6.706, 0.15, 6.42], [2.934, 7.616, 5.288], [1.292, 8.655, 7.001], [10.07, 2.116, 15.759], [8.154, 0.487, 7.147], [1.854, 2.555, 6.061], [7.71, 8.66, 10.382], [3.345, 4.941, 9.459], [4.913, 4.804, 16.364], [5.242, 4.761, 11.006], [9.471, 7.399, 7.22], [6.333, 4.969, 12.154], [7.084, 4.106, 6.062], [7.647, 5.748, 11.519], [0.648, 9.834, 11.665], [6.526, 1.182, 10.831], [3.504, 7.382, 10.777], [10.009, 3.853, 5.807], [5.543, 4.683, 8.209], [5.996, 7.421, 11.888], [9.635, 5.83, 16.721], [7.05, 7.161, 10.56], [5.818, 5.003, 13.712], [4.241, 8.67, 14.685], [2.164, 1.002, 8.199], [5.643, 3.558, 17.373], [2.068, 5.464, 8.622], [10.31, 3.961, 11.798], [3.961, 1.414, 10.133], [8.24, 3.125, 10.185], [8.352, 6.4, 7.852], [6.032, 5.204, 6.736], [10.206, 9.215, 8.993], [9.282, 3.409, 22.068], [1.776, 10.27, 21.449], [9.858, 1.812, 20.228], [7.625, 7.172, 18.377], [7.534, 9.39, 19.929], [2.125, 7.145, 17.744], [3.219, 8.67, 21.897], [5.133, 10.012, 14.768], [7.475, 4.614, 20.046], [0.949, 8.698, 14.427], [9.861, 8.753, 23.712], [5.737, 3.826, 20.708], [1.807, 1.675, 23.374], [2.988, 1.633, 21.711], [5.781, 0.66, 16.241], [5.026, 5.827, 20.847], [2.905, 2.748, 14.968], [4.036, 3.452, 21.864], [8.594, 1.49, 21.863], [0.442, 0.07, 19.768], [10.374, 8.557, 19.273], [6.718, 4.826, 22.608], [5.811, 0.021, 20.733], [2.168, 1.183, 15.843], [9.673, 7.103, 21.826], [7.12, 7.816, 23.639], [5.844, 6.69, 22.687], [2.747, 8.725, 15.381], [9.787, 10.244, 21.572], [1.412, 3.625, 21.574], [1.888, 8.721, 23.528], [6.736, 2.038, 21.035], [9.793, 0.469, 18.023], [0.533, 6.996, 23.287], [1.63, 6.885, 21.589], [1.894, 1.759, 19.974], [5.992, 7.456, 19.653], [2.596, 5.271, 19.849], [1.799, 5.1, 23.597], [3.16, 1.448, 18.208], [7.102, 4.407, 17.223], [6.981, 2.143, 15.272], [0.319, 4.043, 16.55], [5.143, 9.216, 19.157], [8.627, 5.313, 21.829], [1.035, 5.055, 18.183], [0.59, 3.437, 19.592], [0.004, 9.509, 15.863], [1.05, 6.862, 19.521], [2.93, 5.246, 21.888], [0.419, 3.458, 23.268], [2.25, 4.425, 15.939], [8.289, 8.613, 22.234], [9.803, 1.493, 23.556], [3.452, 8.701, 18.076], [9.969, 5.335, 20.025], [6.468, 2.132, 17.831], [7.286, 10.406, 22.232], [3.215, 5.385, 17.818], [9.823, 5.284, 23.609], [1.917, 10.287, 18.261], [5.304, 8.461, 21.45], [7.355, 6.995, 21.22], [4.224, 10.45, 17.287], [3.849, 6.836, 22.949], [4.215, 0.094, 22.135], [4.993, 7.486, 15.463], [4.575, 6.872, 18.252], [8.421, 5.278, 18.395], [4.37, 1.336, 19.879], [4.793, 3.98, 18.766], [0.595, 10.343, 23.162], [7.72, 6.384, 15.003], [6.056, 3.045, 14.038], [10.291, 7.067, 14.431], [9.635, 10.194, 11.131], [5.982, 6.0, 15.375], [1.491, 2.689, 17.835], [3.869, 8.356, 13.129], [8.377, 1.836, 17.159], [8.508, 9.116, 18.236], [0.728, 10.32, 13.212], [9.242, 4.752, 10.293], [2.727, 8.299, 19.952], [1.525, 2.86, 13.324], [9.481, 3.433, 18.085], [4.377, 2.455, 16.672], [0.568, 0.587, 16.56], [9.924, 2.656, 13.671], [1.868, 6.74, 11.227], [8.652, 1.74, 12.525], [7.456, 10.37, 16.959]]}, "structure_after_r2SCAN": {"cell_angstrom": [10.5, 10.5, 29.0], "elements": "O O Si Si Si O O O Si O O Si O O Si O Si O Si Si O O O O O Si O Si O O O O Si O Si Si O O Si O O O O Si O O O O O O Si O O Si O O O O O O Si O Si O Si Si O O O Si Si O O O O O O O Hf O O Hf O Hf O Hf Hf O Hf O Hf Hf O O Hf O O O Hf O O O O O O Hf O O Hf O O Hf O O Hf O Hf O Hf O Hf Hf Hf O Hf O Hf O O O Hf O O O O O O O O O Hf O O Hf O Ga O O Ga O O Sc Sc O Sc O O O O Ga Sc Ga O O", "tags": "11100011100110011011101000011110000000100010011110101111001111101011100022111121112122111221121122212221122111211111211112212211121212112211111211111111111111111111", "positions_angstrom": [[4.827, 9.684, 11.017], [0.917, 8.247, 11.859], [9.012, 6.242, 14.827], [5.177, 0.056, 7.026], [10.236, 8.836, 7.412], [8.065, 0.122, 8.726], [4.187, 2.517, 13.726], [1.705, 0.093, 10.619], [7.556, 2.296, 11.283], [1.141, 4.42, 7.806], [4.697, 5.555, 5.846], [1.344, 3.746, 11.768], [6.825, 3.443, 12.297], [2.021, 5.082, 5.441], [1.091, 3.98, 6.24], [9.449, 4.663, 14.436], [4.479, 8.24, 11.637], [6.965, 6.523, 6.989], [8.851, 9.674, 9.817], [4.898, 5.411, 9.523], [0.979, 6.122, 9.635], [5.476, 10.496, 8.589], [8.294, 6.587, 9.435], [4.266, 1.364, 6.627], [8.49, 2.088, 6.997], [3.159, 6.142, 5.972], [2.283, 10.496, 5.656], [5.192, 0.457, 10.12], [2.092, 5.144, 11.998], [1.713, 2.745, 10.487], [5.775, 6.806, 9.482], [9.384, 10.019, 6.616], [2.674, 8.983, 6.17], [4.204, 9.258, 6.747], [2.622, 1.268, 6.64], [8.585, 3.684, 6.653], [8.774, 4.814, 7.833], [2.877, 6.382, 7.559], [2.341, 1.357, 9.838], [6.706, 0.15, 6.42], [2.934, 7.616, 5.288], [1.292, 8.655, 7.001], [9.744, 2.29, 15.547], [8.154, 0.487, 7.147], [1.854, 2.555, 6.061], [7.687, 8.689, 10.385], [3.34, 4.928, 9.443], [4.352, 4.946, 16.059], [5.225, 4.795, 10.977], [9.471, 7.399, 7.22], [6.296, 5.05, 12.134], [7.084, 4.106, 6.062], [7.605, 5.821, 11.491], [0.651, 9.864, 11.621], [6.447, 1.232, 10.8], [3.462, 7.411, 10.71], [10.009, 3.853, 5.807], [5.543, 4.683, 8.209], [5.917, 7.463, 11.846], [9.217, 6.049, 16.464], [6.997, 7.209, 10.546], [5.68, 5.042, 13.643], [4.164, 8.749, 14.617], [2.164, 1.002, 8.199], [5.196, 3.868, 17.138], [2.068, 5.464, 8.622], [10.229, 4.036, 11.646], [3.93, 1.47, 10.098], [8.097, 3.197, 10.064], [8.352, 6.4, 7.852], [6.032, 5.204, 6.736], [10.206, 9.215, 8.993], [8.811, 3.656, 21.816], [1.305, 10.517, 21.198], [9.375, 2.049, 19.949], [7.202, 7.42, 18.15], [7.082, 9.59, 19.748], [1.662, 7.383, 17.499], [2.748, 8.917, 21.646], [4.93, 10.163, 14.628], [6.984, 4.881, 19.74], [0.879, 8.774, 14.364], [9.39, 9.001, 23.461], [5.278, 4.068, 20.473], [1.336, 1.922, 23.122], [2.517, 1.881, 21.46], [5.39, 0.891, 16.084], [4.557, 6.076, 20.606], [2.69, 3.039, 14.853], [3.565, 3.699, 21.612], [8.123, 1.738, 21.612], [-0.014, 0.309, 19.533], [9.924, 8.798, 19.054], [6.247, 5.073, 22.357], [5.346, 0.252, 20.504], [1.859, 1.502, 15.706], [9.202, 7.351, 21.575], [6.649, 8.064, 23.388], [5.373, 6.937, 22.436], [2.686, 8.787, 15.386], [9.316, 10.492, 21.321], [0.941, 3.873, 21.323], [1.417, 8.969, 23.276], [6.276, 2.293, 20.801], [9.411, 0.66, 17.753], [0.062, 7.243, 23.036], [1.159, 7.133, 21.338], [1.424, 1.995, 19.739], [5.526, 7.682, 19.412], [2.152, 5.538, 19.599], [1.328, 5.348, 23.346], [2.716, 1.693, 17.987], [6.558, 4.936, 16.829], [6.766, 2.224, 15.103], [-0.085, 4.258, 16.335], [4.709, 9.447, 18.911], [8.156, 5.561, 21.577], [0.557, 5.298, 17.966], [0.107, 3.67, 19.364], [-0.142, 9.653, 15.68], [0.61, 7.112, 19.272], [2.46, 5.494, 21.637], [-0.052, 3.705, 23.017], [1.812, 4.671, 15.733], [7.818, 8.86, 21.982], [9.332, 1.74, 23.304], [3.024, 8.933, 17.803], [9.486, 5.58, 19.776], [6.185, 2.586, 17.596], [6.816, 10.654, 21.98], [2.759, 5.622, 17.578], [9.352, 5.531, 23.357], [1.489, 10.531, 18.019], [4.833, 8.709, 21.199], [6.883, 7.232, 20.977], [3.814, 10.702, 17.083], [3.378, 7.084, 22.698], [3.744, 0.341, 21.884], [5.024, 7.645, 15.362], [4.127, 7.106, 17.988], [8.011, 5.543, 18.154], [3.933, 1.605, 19.64], [4.351, 4.27, 18.528], [0.124, 10.59, 22.91], [7.5, 6.618, 14.579], [5.836, 3.113, 13.878], [10.161, 7.207, 14.242], [9.631, 10.208, 11.118], [5.867, 6.065, 15.331], [1.048, 2.953, 17.642], [3.746, 8.369, 13.083], [8.019, 2.01, 16.917], [8.065, 9.313, 18.074], [0.777, 10.369, 13.149], [9.146, 4.788, 10.2], [2.276, 8.541, 19.698], [1.334, 2.94, 13.219], [8.983, 3.685, 17.801], [4.039, 2.64, 16.53], [0.256, 0.786, 16.35], [9.738, 2.82, 13.515], [1.829, 6.781, 11.186], [8.622, 1.769, 12.343], [6.995, 10.614, 16.908]]}, "run_times": ["melt and quench of 2 cells with the learned potential PET-MAD, 64 runs (164 atoms): 2,582 to 6,351 s each on 4 vCPUs (AMD EPYC, Intel Xeon).", "r²SCAN relaxation, 127 runs (164 atoms): 113 to 1,102 s each on 16 vCPUs (AMD EPYC, Intel Xeon).", "HSE06 single point, 4 runs (164 atoms): 692 to 893 s each on 16 vCPUs (AMD EPYC, Intel Xeon)."]}